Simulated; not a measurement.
{"series": "Pairs of H in oxygen vacancies in amorphous In–Ga–Zn oxide (In:Ga:Zn = 4:2:3)", "what_changes": "the site, named by the metals about the O that was taken out", "about": "These values are gathered from the members' own records, and the series may have further members that aren't given here. A pair of members is compared in the methods that have both. The methods disagree on it if two put it in opposite orders, each by more than any stated margin, and it's otherwise too close to tell if one is within that margin. Signs are counted likewise. A percentage is null where the mean size is within the margin. Agreement between methods doesn't show that they're right.", "quantities": [{"quantity": "the level (+2/0) from the conduction edge, in eV", "methods_and_checks": ["Plane-wave PAW DFT, in periodic amorphous cells of about 72 metal atoms that a learned potential quenched and r²SCAN relaxed. r²SCAN found the structures, and the hybrids are single points there. DD-PBE0 has 1/ε∞ of exact exchange, and HISS is a double range-separated hybrid. \"HSE06, relaxed\" is no single point, but has each structure converged again in HSE06. At each charge DFT relaxed starting structures about the site, and for a full shell that stayed there a learned potential proposed more. The lowest form at the site was taken, which needn't be the lowest in the cell. Where hops were searched, it then settled, step by step, into any lower minimum that it reaches with its electrons kept, either over less than 0.2 eV or, if that minimum is no hop away, by a way no higher than its lowest hop. Values are for the settled form unless they say otherwise. At charge 0 only forms with both H on metals were searched, and others may lie lower. At +2, which was searched less widely, the pair is H₂, or one H on metal with a hydroxyl near it. A formation energy has the Fermi level at the conduction edge, counts O from ½O₂ and H from ½H₂ at rest, and has Kumagai and Oba's correction for a charge's images. A level (q/q′) is the Fermi level at which those charges tie. Levels are counted from the same method's conduction edge in the perfect cell, with its atoms at rest, so a negative one is in the gap and a positive one in the band. A site that has no such form, as one that traps nothing, has no value. From each method's conduction edge, 29 levels lay on average 0.57 eV higher in r²SCAN than in the RPA with G₀W₀'s edge, and 0.40 higher in HSE06 (19 and 14% of G₀W₀'s gap). DD-PBE0's and HISS's differed from the RPA's by 2 and 5% of it (root mean squares), though their gaps are 17% wider. In a larger sample r²SCAN's offset from the RPA was about 60% greater in Ga₂O₃ than in In-rich films, and HSE06's 35% (from seven and eight levels), so both probably understate a fall in levels with Ga. Shallow forms may ionise in a larger cell, and are commonest in films with little Ga. We found no measured thermodynamic level or formation energy of this defect in an amorphous film, so those and their trends with composition are unchecked. HSE06's gap of amorphous InGaZnO₄ is 21% under measured ones, and DD-PBE0's and HISS's are 8 to 9% over."], "members": [{"member": "cell 1, site 121 (In2Ga2)", "r²SCAN": 0.93, "HSE06": 0.72, "DD-PBE0": 0.35, "HISS": 0.3, "HSE06, relaxed": 0.68}, {"member": "cell 2, site 113 (In3)", "r²SCAN": 0.88, "HSE06": 0.7, "DD-PBE0": 0.32, "HISS": 0.28, "HSE06, relaxed": 0.66}, {"member": "cell 3, site 76 (In4)", "note": "Its defect led to a lower form of the cell.", "r²SCAN": 0.96, "HSE06": 0.71, "DD-PBE0": 0.34, "HISS": 0.23, "HSE06, relaxed": 0.65}, {"member": "cell 4, site 127 (In3Zn)", "r²SCAN": 1.2, "HSE06": 1.13, "DD-PBE0": 0.77, "HISS": 0.91, "HSE06, relaxed": 1.1}, {"member": "cell 5, site 72 (In3)", "r²SCAN": 0.97, "HSE06": 0.81, "DD-PBE0": 0.44, "HISS": 0.49, "HSE06, relaxed": 0.77}, {"member": "cell 6, site 152 (InGaZn2)", "r²SCAN": 0.97, "HSE06": 0.76, "DD-PBE0": 0.39, "HISS": 0.38, "HSE06, relaxed": 0.72}], "agreement": {"margin": 0.05, "all methods": {"on_each_member's_sign": {"agree": 6, "disagree": 0}, "on_each_pair's_order": {"agree": 7, "disagree": 0, "too_close_to_tell": 8}}, "HSE06 against r²SCAN": {"on_each_member's_sign": {"agree": 6, "disagree": 0}, "on_each_pair's_order": {"agree": 7, "disagree": 0, "too_close_to_tell": 8}, "mean_difference": -0.18, "mean_absolute_difference_as_percent_of_the_mean_size": 18.3, "mean_absolute_difference_in_changes_between_members_as_percent_of_their_mean_size": 62.4}, "DD-PBE0 against r²SCAN": {"on_each_member's_sign": {"agree": 6, "disagree": 0}, "on_each_pair's_order": {"agree": 7, "disagree": 0, "too_close_to_tell": 8}, "mean_difference": -0.55, "mean_absolute_difference_as_percent_of_the_mean_size": 55.8, "mean_absolute_difference_in_changes_between_members_as_percent_of_their_mean_size": 64.7}, "HISS against r²SCAN": {"on_each_member's_sign": {"agree": 6, "disagree": 0}, "on_each_pair's_order": {"agree": 7, "disagree": 0, "too_close_to_tell": 8}, "mean_difference": -0.553, "mean_absolute_difference_as_percent_of_the_mean_size": 56.2, "mean_absolute_difference_in_changes_between_members_as_percent_of_their_mean_size": 153.8}, "HSE06, relaxed against r²SCAN": {"on_each_member's_sign": {"agree": 6, "disagree": 0}, "on_each_pair's_order": {"agree": 7, "disagree": 0, "too_close_to_tell": 8}, "mean_difference": -0.222, "mean_absolute_difference_as_percent_of_the_mean_size": 22.5, "mean_absolute_difference_in_changes_between_members_as_percent_of_their_mean_size": 71.1}}}, {"quantity": "the level (+2/0) from the conduction edge once each charge has made the most downhill of its lowest few hops, if any, in eV", "methods_and_checks": ["Plane-wave PAW DFT, in periodic amorphous cells of about 72 metal atoms that a learned potential quenched and r²SCAN relaxed. r²SCAN found the structures, and the hybrids are single points there. DD-PBE0 has 1/ε∞ of exact exchange, and HISS is a double range-separated hybrid. \"HSE06, relaxed\" is no single point, but has each structure converged again in HSE06. At each charge DFT relaxed starting structures about the site, and for a full shell that stayed there a learned potential proposed more. The lowest form at the site was taken, which needn't be the lowest in the cell. Where hops were searched, it then settled, step by step, into any lower minimum that it reaches with its electrons kept, either over less than 0.2 eV or, if that minimum is no hop away, by a way no higher than its lowest hop. Values are for the settled form unless they say otherwise. At charge 0 only forms with both H on metals were searched, and others may lie lower. At +2, which was searched less widely, the pair is H₂, or one H on metal with a hydroxyl near it. A formation energy has the Fermi level at the conduction edge, counts O from ½O₂ and H from ½H₂ at rest, and has Kumagai and Oba's correction for a charge's images. A level (q/q′) is the Fermi level at which those charges tie. Levels are counted from the same method's conduction edge in the perfect cell, with its atoms at rest, so a negative one is in the gap and a positive one in the band. A site that has no such form, as one that traps nothing, has no value. From each method's conduction edge, 29 levels lay on average 0.57 eV higher in r²SCAN than in the RPA with G₀W₀'s edge, and 0.40 higher in HSE06 (19 and 14% of G₀W₀'s gap). DD-PBE0's and HISS's differed from the RPA's by 2 and 5% of it (root mean squares), though their gaps are 17% wider. In a larger sample r²SCAN's offset from the RPA was about 60% greater in Ga₂O₃ than in In-rich films, and HSE06's 35% (from seven and eight levels), so both probably understate a fall in levels with Ga. Shallow forms may ionise in a larger cell, and are commonest in films with little Ga. We found no measured thermodynamic level or formation energy of this defect in an amorphous film, so those and their trends with composition are unchecked. HSE06's gap of amorphous InGaZnO₄ is 21% under measured ones, and DD-PBE0's and HISS's are 8 to 9% over."], "members": [{"member": "cell 1, site 121 (In2Ga2)", "r²SCAN": 0.73, "HSE06": 0.56, "DD-PBE0": 0.19, "HISS": 0.15}, {"member": "cell 2, site 113 (In3)", "r²SCAN": 0.88, "HSE06": 0.7, "DD-PBE0": 0.32, "HISS": 0.28, "HSE06, relaxed": 0.66}, {"member": "cell 3, site 76 (In4)", "note": "Its defect led to a lower form of the cell.", "r²SCAN": 0.96, "HSE06": 0.71, "DD-PBE0": 0.34, "HISS": 0.23, "HSE06, relaxed": 0.65}, {"member": "cell 4, site 127 (In3Zn)", "r²SCAN": 1.2, "HSE06": 1.13, "DD-PBE0": 0.77, "HISS": 0.91, "HSE06, relaxed": 1.1}, {"member": "cell 5, site 72 (In3)", "r²SCAN": 0.89, "HSE06": 0.74, "DD-PBE0": 0.39, "HISS": 0.48, "HSE06, relaxed": 0.7}, {"member": "cell 6, site 152 (InGaZn2)", "r²SCAN": 0.65, "HSE06": 0.48, "DD-PBE0": 0.11, "HISS": 0.13, "HSE06, relaxed": 0.44}], "agreement": {"margin": 0.05, "all methods": {"on_each_member's_sign": {"agree": 6, "disagree": 0}, "on_each_pair's_order": {"agree": 11, "disagree": 1, "too_close_to_tell": 3}}, "HSE06 against r²SCAN": {"on_each_member's_sign": {"agree": 6, "disagree": 0}, "on_each_pair's_order": {"agree": 12, "disagree": 0, "too_close_to_tell": 3}, "mean_difference": -0.165, "mean_absolute_difference_as_percent_of_the_mean_size": 18.6, "mean_absolute_difference_in_changes_between_members_as_percent_of_their_mean_size": 28.7}, "DD-PBE0 against r²SCAN": {"on_each_member's_sign": {"agree": 6, "disagree": 0}, "on_each_pair's_order": {"agree": 12, "disagree": 0, "too_close_to_tell": 3}, "mean_difference": -0.532, "mean_absolute_difference_as_percent_of_the_mean_size": 60.1, "mean_absolute_difference_in_changes_between_members_as_percent_of_their_mean_size": 32.8}, "HISS against r²SCAN": {"on_each_member's_sign": {"agree": 6, "disagree": 0}, "on_each_pair's_order": {"agree": 11, "disagree": 1, "too_close_to_tell": 3}, "mean_difference": -0.522, "mean_absolute_difference_as_percent_of_the_mean_size": 58.9, "mean_absolute_difference_in_changes_between_members_as_percent_of_their_mean_size": 82.0}, "HSE06, relaxed against r²SCAN": {"on_each_member's_sign": {"agree": 5, "disagree": 0}, "on_each_pair's_order": {"agree": 7, "disagree": 0, "too_close_to_tell": 3}, "mean_difference": -0.206, "mean_absolute_difference_as_percent_of_the_mean_size": 22.5, "mean_absolute_difference_in_changes_between_members_as_percent_of_their_mean_size": 38.1}}}, {"quantity": "the formation energy at charge +2, in eV", "methods_and_checks": ["Plane-wave PAW DFT, in periodic amorphous cells of about 72 metal atoms that a learned potential quenched and r²SCAN relaxed. r²SCAN found the structures, and the hybrids are single points there. DD-PBE0 has 1/ε∞ of exact exchange, and HISS is a double range-separated hybrid. \"HSE06, relaxed\" is no single point, but has each structure converged again in HSE06. At each charge DFT relaxed starting structures about the site, and for a full shell that stayed there a learned potential proposed more. The lowest form at the site was taken, which needn't be the lowest in the cell. Where hops were searched, it then settled, step by step, into any lower minimum that it reaches with its electrons kept, either over less than 0.2 eV or, if that minimum is no hop away, by a way no higher than its lowest hop. Values are for the settled form unless they say otherwise. At charge 0 only forms with both H on metals were searched, and others may lie lower. At +2, which was searched less widely, the pair is H₂, or one H on metal with a hydroxyl near it. A formation energy has the Fermi level at the conduction edge, counts O from ½O₂ and H from ½H₂ at rest, and has Kumagai and Oba's correction for a charge's images. A level (q/q′) is the Fermi level at which those charges tie. Levels are counted from the same method's conduction edge in the perfect cell, with its atoms at rest, so a negative one is in the gap and a positive one in the band. A site that has no such form, as one that traps nothing, has no value. From each method's conduction edge, 29 levels lay on average 0.57 eV higher in r²SCAN than in the RPA with G₀W₀'s edge, and 0.40 higher in HSE06 (19 and 14% of G₀W₀'s gap). DD-PBE0's and HISS's differed from the RPA's by 2 and 5% of it (root mean squares), though their gaps are 17% wider. In a larger sample r²SCAN's offset from the RPA was about 60% greater in Ga₂O₃ than in In-rich films, and HSE06's 35% (from seven and eight levels), so both probably understate a fall in levels with Ga. Shallow forms may ionise in a larger cell, and are commonest in films with little Ga. We found no measured thermodynamic level or formation energy of this defect in an amorphous film, so those and their trends with composition are unchecked. HSE06's gap of amorphous InGaZnO₄ is 21% under measured ones, and DD-PBE0's and HISS's are 8 to 9% over."], "members": [{"member": "cell 1, site 121 (In2Ga2)", "r²SCAN": 2.46, "HSE06": 2.69, "DD-PBE0": 3.43, "HISS": 3.71, "HSE06, relaxed": 2.75}, {"member": "cell 2, site 113 (In3)", "r²SCAN": 2.03, "HSE06": 2.23, "DD-PBE0": 2.98, "HISS": 3.25, "HSE06, relaxed": 2.3}, {"member": "cell 3, site 76 (In4)", "note": "Its defect led to a lower form of the cell.", "r²SCAN": 1.83, "HSE06": 1.88, "DD-PBE0": 2.61, "HISS": 2.74, "HSE06, relaxed": 1.99}, {"member": "cell 4, site 127 (In3Zn)", "r²SCAN": 2.0, "HSE06": 2.07, "DD-PBE0": 2.81, "HISS": 2.9, "HSE06, relaxed": 2.12}, {"member": "cell 5, site 72 (In3)", "r²SCAN": 1.66, "HSE06": 1.79, "DD-PBE0": 2.51, "HISS": 2.59, "HSE06, relaxed": 1.86}, {"member": "cell 6, site 152 (InGaZn2)", "r²SCAN": 2.31, "HSE06": 2.58, "DD-PBE0": 3.31, "HISS": 3.45, "HSE06, relaxed": 2.67}], "agreement": {"margin": 0.05, "all methods": {"on_each_member's_sign": {"agree": 6, "disagree": 0}, "on_each_pair's_order": {"agree": 14, "disagree": 0, "too_close_to_tell": 1}}, "HSE06 against r²SCAN": {"on_each_member's_sign": {"agree": 6, "disagree": 0}, "on_each_pair's_order": {"agree": 14, "disagree": 0, "too_close_to_tell": 1}, "mean_difference": 0.158, "mean_absolute_difference_as_percent_of_the_mean_size": 7.7, "mean_absolute_difference_in_changes_between_members_as_percent_of_their_mean_size": 30.2}, "DD-PBE0 against r²SCAN": {"on_each_member's_sign": {"agree": 6, "disagree": 0}, "on_each_pair's_order": {"agree": 14, "disagree": 0, "too_close_to_tell": 1}, "mean_difference": 0.893, "mean_absolute_difference_as_percent_of_the_mean_size": 43.6, "mean_absolute_difference_in_changes_between_members_as_percent_of_their_mean_size": 30.7}, "HISS against r²SCAN": {"on_each_member's_sign": {"agree": 6, "disagree": 0}, "on_each_pair's_order": {"agree": 14, "disagree": 0, "too_close_to_tell": 1}, "mean_difference": 1.06, "mean_absolute_difference_as_percent_of_the_mean_size": 51.7, "mean_absolute_difference_in_changes_between_members_as_percent_of_their_mean_size": 52.8}, "HSE06, relaxed against r²SCAN": {"on_each_member's_sign": {"agree": 6, "disagree": 0}, "on_each_pair's_order": {"agree": 14, "disagree": 0, "too_close_to_tell": 1}, "mean_difference": 0.233, "mean_absolute_difference_as_percent_of_the_mean_size": 11.4, "mean_absolute_difference_in_changes_between_members_as_percent_of_their_mean_size": 30.3}}}, {"quantity": "the formation energy at charge 0, in eV", "methods_and_checks": ["Plane-wave PAW DFT, in periodic amorphous cells of about 72 metal atoms that a learned potential quenched and r²SCAN relaxed. r²SCAN found the structures, and the hybrids are single points there. DD-PBE0 has 1/ε∞ of exact exchange, and HISS is a double range-separated hybrid. \"HSE06, relaxed\" is no single point, but has each structure converged again in HSE06. At each charge DFT relaxed starting structures about the site, and for a full shell that stayed there a learned potential proposed more. The lowest form at the site was taken, which needn't be the lowest in the cell. Where hops were searched, it then settled, step by step, into any lower minimum that it reaches with its electrons kept, either over less than 0.2 eV or, if that minimum is no hop away, by a way no higher than its lowest hop. Values are for the settled form unless they say otherwise. At charge 0 only forms with both H on metals were searched, and others may lie lower. At +2, which was searched less widely, the pair is H₂, or one H on metal with a hydroxyl near it. A formation energy has the Fermi level at the conduction edge, counts O from ½O₂ and H from ½H₂ at rest, and has Kumagai and Oba's correction for a charge's images. A level (q/q′) is the Fermi level at which those charges tie. Levels are counted from the same method's conduction edge in the perfect cell, with its atoms at rest, so a negative one is in the gap and a positive one in the band. A site that has no such form, as one that traps nothing, has no value. From each method's conduction edge, 29 levels lay on average 0.57 eV higher in r²SCAN than in the RPA with G₀W₀'s edge, and 0.40 higher in HSE06 (19 and 14% of G₀W₀'s gap). DD-PBE0's and HISS's differed from the RPA's by 2 and 5% of it (root mean squares), though their gaps are 17% wider. In a larger sample r²SCAN's offset from the RPA was about 60% greater in Ga₂O₃ than in In-rich films, and HSE06's 35% (from seven and eight levels), so both probably understate a fall in levels with Ga. Shallow forms may ionise in a larger cell, and are commonest in films with little Ga. We found no measured thermodynamic level or formation energy of this defect in an amorphous film, so those and their trends with composition are unchecked. HSE06's gap of amorphous InGaZnO₄ is 21% under measured ones, and DD-PBE0's and HISS's are 8 to 9% over."], "members": [{"member": "cell 1, site 121 (In2Ga2)", "r²SCAN": 4.31, "HSE06": 4.12, "DD-PBE0": 4.13, "HISS": 4.3, "HSE06, relaxed": 4.11}, {"member": "cell 2, site 113 (In3)", "r²SCAN": 3.8, "HSE06": 3.63, "DD-PBE0": 3.63, "HISS": 3.81, "HSE06, relaxed": 3.62}, {"member": "cell 3, site 76 (In4)", "note": "Its defect led to a lower form of the cell.", "r²SCAN": 3.74, "HSE06": 3.31, "DD-PBE0": 3.28, "HISS": 3.2, "HSE06, relaxed": 3.3}, {"member": "cell 4, site 127 (In3Zn)", "r²SCAN": 4.4, "HSE06": 4.33, "DD-PBE0": 4.36, "HISS": 4.72, "HSE06, relaxed": 4.32}, {"member": "cell 5, site 72 (In3)", "r²SCAN": 3.59, "HSE06": 3.4, "DD-PBE0": 3.4, "HISS": 3.57, "HSE06, relaxed": 3.39}, {"member": "cell 6, site 152 (InGaZn2)", "r²SCAN": 4.25, "HSE06": 4.1, "DD-PBE0": 4.09, "HISS": 4.2, "HSE06, relaxed": 4.1}], "agreement": {"margin": 0.05, "all methods": {"on_each_member's_sign": {"agree": 6, "disagree": 0}, "on_each_pair's_order": {"agree": 13, "disagree": 1, "too_close_to_tell": 1}}, "HSE06 against r²SCAN": {"on_each_member's_sign": {"agree": 6, "disagree": 0}, "on_each_pair's_order": {"agree": 13, "disagree": 1, "too_close_to_tell": 1}, "mean_difference": -0.2, "mean_absolute_difference_as_percent_of_the_mean_size": 5.0, "mean_absolute_difference_in_changes_between_members_as_percent_of_their_mean_size": 31.2}, "DD-PBE0 against r²SCAN": {"on_each_member's_sign": {"agree": 6, "disagree": 0}, "on_each_pair's_order": {"agree": 13, "disagree": 1, "too_close_to_tell": 1}, "mean_difference": -0.2, "mean_absolute_difference_as_percent_of_the_mean_size": 5.0, "mean_absolute_difference_in_changes_between_members_as_percent_of_their_mean_size": 35.4}, "HISS against r²SCAN": {"on_each_member's_sign": {"agree": 6, "disagree": 0}, "on_each_pair's_order": {"agree": 14, "disagree": 1}, "mean_difference": -0.0483, "mean_absolute_difference_as_percent_of_the_mean_size": 3.9, "mean_absolute_difference_in_changes_between_members_as_percent_of_their_mean_size": 72.3}, "HSE06, relaxed against r²SCAN": {"on_each_member's_sign": {"agree": 6, "disagree": 0}, "on_each_pair's_order": {"agree": 13, "disagree": 1, "too_close_to_tell": 1}, "mean_difference": -0.208, "mean_absolute_difference_as_percent_of_the_mean_size": 5.2, "mean_absolute_difference_in_changes_between_members_as_percent_of_their_mean_size": 31.7}}}, {"quantity": "the energy of filling the same site's vacancy from H₂, from charge 0 to 0, for each H and with electrons at the conduction edge, in eV", "methods_and_checks": ["Plane-wave PAW DFT, in periodic amorphous cells of about 72 metal atoms that a learned potential quenched and r²SCAN relaxed. r²SCAN found the structures, and the hybrids are single points there. DD-PBE0 has 1/ε∞ of exact exchange, and HISS is a double range-separated hybrid. \"HSE06, relaxed\" is no single point, but has each structure converged again in HSE06. At each charge DFT relaxed starting structures about the site, and for a full shell that stayed there a learned potential proposed more. The lowest form at the site was taken, which needn't be the lowest in the cell. Where hops were searched, it then settled, step by step, into any lower minimum that it reaches with its electrons kept, either over less than 0.2 eV or, if that minimum is no hop away, by a way no higher than its lowest hop. Values are for the settled form unless they say otherwise. At charge 0 only forms with both H on metals were searched, and others may lie lower. At +2, which was searched less widely, the pair is H₂, or one H on metal with a hydroxyl near it. A formation energy has the Fermi level at the conduction edge, counts O from ½O₂ and H from ½H₂ at rest, and has Kumagai and Oba's correction for a charge's images. A level (q/q′) is the Fermi level at which those charges tie. Levels are counted from the same method's conduction edge in the perfect cell, with its atoms at rest, so a negative one is in the gap and a positive one in the band. A site that has no such form, as one that traps nothing, has no value. From each method's conduction edge, 29 levels lay on average 0.57 eV higher in r²SCAN than in the RPA with G₀W₀'s edge, and 0.40 higher in HSE06 (19 and 14% of G₀W₀'s gap). DD-PBE0's and HISS's differed from the RPA's by 2 and 5% of it (root mean squares), though their gaps are 17% wider. In a larger sample r²SCAN's offset from the RPA was about 60% greater in Ga₂O₃ than in In-rich films, and HSE06's 35% (from seven and eight levels), so both probably understate a fall in levels with Ga. Shallow forms may ionise in a larger cell, and are commonest in films with little Ga. We found no measured thermodynamic level or formation energy of this defect in an amorphous film, so those and their trends with composition are unchecked. HSE06's gap of amorphous InGaZnO₄ is 21% under measured ones, and DD-PBE0's and HISS's are 8 to 9% over."], "members": [{"member": "cell 1, site 121 (In2Ga2)", "note": "The bare vacancy is shallow in r²SCAN.", "r²SCAN": 0.1, "HSE06": 0.07, "DD-PBE0": 0.04, "HISS": -0.15, "HSE06, relaxed": 0.07}, {"member": "cell 2, site 113 (In3)", "r²SCAN": 0.25, "HSE06": 0.27, "DD-PBE0": 0.25, "HISS": 0.16, "HSE06, relaxed": 0.27}, {"member": "cell 4, site 127 (In3Zn)", "note": "The bare vacancy is shallow in r²SCAN.", "r²SCAN": 0.31, "HSE06": 0.36, "DD-PBE0": 0.34, "HISS": 0.29, "HSE06, relaxed": 0.37}, {"member": "cell 5, site 72 (In3)", "r²SCAN": 0.25, "HSE06": 0.3, "DD-PBE0": 0.29, "HISS": 0.22, "HSE06, relaxed": 0.3}, {"member": "cell 6, site 152 (InGaZn2)", "r²SCAN": 0.23, "HSE06": 0.23, "DD-PBE0": 0.2, "HISS": 0.04, "HSE06, relaxed": 0.24}], "agreement": {"margin": 0.05, "all methods": {"on_each_member's_sign": {"agree": 3, "disagree": 1, "too_close_to_tell": 1}, "on_each_pair's_order": {"agree": 6, "disagree": 0, "too_close_to_tell": 4}}, "HSE06 against r²SCAN": {"on_each_member's_sign": {"agree": 5, "disagree": 0}, "on_each_pair's_order": {"agree": 7, "disagree": 0, "too_close_to_tell": 3}, "mean_difference": 0.018, "mean_absolute_difference_as_percent_of_the_mean_size": 13.2, "mean_absolute_difference_in_changes_between_members_as_percent_of_their_mean_size": 47.7}, "DD-PBE0 against r²SCAN": {"on_each_member's_sign": {"agree": 4, "disagree": 0, "too_close_to_tell": 1}, "on_each_pair's_order": {"agree": 6, "disagree": 0, "too_close_to_tell": 4}, "mean_difference": -0.004, "mean_absolute_difference_as_percent_of_the_mean_size": 14.0, "mean_absolute_difference_in_changes_between_members_as_percent_of_their_mean_size": 59.1}, "HISS against r²SCAN": {"on_each_member's_sign": {"agree": 3, "disagree": 1, "too_close_to_tell": 1}, "on_each_pair's_order": {"agree": 7, "disagree": 0, "too_close_to_tell": 3}, "mean_difference": -0.116, "mean_absolute_difference_as_percent_of_the_mean_size": 50.9, "mean_absolute_difference_in_changes_between_members_as_percent_of_their_mean_size": 140.9}, "HSE06, relaxed against r²SCAN": {"on_each_member's_sign": {"agree": 5, "disagree": 0}, "on_each_pair's_order": {"agree": 7, "disagree": 0, "too_close_to_tell": 3}, "mean_difference": 0.022, "mean_absolute_difference_as_percent_of_the_mean_size": 14.9, "mean_absolute_difference_in_changes_between_members_as_percent_of_their_mean_size": 50.0}}}, {"quantity": "the energy of filling the same site's vacancy from H₂, from charge +2 to 0, for each H and with electrons at the conduction edge, in eV", "methods_and_checks": ["Plane-wave PAW DFT, in periodic amorphous cells of about 72 metal atoms that a learned potential quenched and r²SCAN relaxed. r²SCAN found the structures, and the hybrids are single points there. DD-PBE0 has 1/ε∞ of exact exchange, and HISS is a double range-separated hybrid. \"HSE06, relaxed\" is no single point, but has each structure converged again in HSE06. At each charge DFT relaxed starting structures about the site, and for a full shell that stayed there a learned potential proposed more. The lowest form at the site was taken, which needn't be the lowest in the cell. Where hops were searched, it then settled, step by step, into any lower minimum that it reaches with its electrons kept, either over less than 0.2 eV or, if that minimum is no hop away, by a way no higher than its lowest hop. Values are for the settled form unless they say otherwise. At charge 0 only forms with both H on metals were searched, and others may lie lower. At +2, which was searched less widely, the pair is H₂, or one H on metal with a hydroxyl near it. A formation energy has the Fermi level at the conduction edge, counts O from ½O₂ and H from ½H₂ at rest, and has Kumagai and Oba's correction for a charge's images. A level (q/q′) is the Fermi level at which those charges tie. Levels are counted from the same method's conduction edge in the perfect cell, with its atoms at rest, so a negative one is in the gap and a positive one in the band. A site that has no such form, as one that traps nothing, has no value. From each method's conduction edge, 29 levels lay on average 0.57 eV higher in r²SCAN than in the RPA with G₀W₀'s edge, and 0.40 higher in HSE06 (19 and 14% of G₀W₀'s gap). DD-PBE0's and HISS's differed from the RPA's by 2 and 5% of it (root mean squares), though their gaps are 17% wider. In a larger sample r²SCAN's offset from the RPA was about 60% greater in Ga₂O₃ than in In-rich films, and HSE06's 35% (from seven and eight levels), so both probably understate a fall in levels with Ga. Shallow forms may ionise in a larger cell, and are commonest in films with little Ga. We found no measured thermodynamic level or formation energy of this defect in an amorphous film, so those and their trends with composition are unchecked. HSE06's gap of amorphous InGaZnO₄ is 21% under measured ones, and DD-PBE0's and HISS's are 8 to 9% over."], "members": [{"member": "cell 1, site 121 (In2Ga2)", "r²SCAN": 0.68, "HSE06": 0.53, "DD-PBE0": 0.16, "HISS": 0.15, "HSE06, relaxed": 0.5}, {"member": "cell 2, site 113 (In3)", "r²SCAN": 0.28, "HSE06": 0.05, "DD-PBE0": -0.34, "HISS": -0.5, "HSE06, relaxed": 0.02}, {"member": "cell 3, site 76 (In4)", "note": "Its defect led to a lower form of the cell.", "r²SCAN": 0.61, "HSE06": 0.35, "DD-PBE0": -0.04, "HISS": -0.19, "HSE06, relaxed": 0.29}, {"member": "cell 4, site 127 (In3Zn)", "r²SCAN": 0.56, "HSE06": 0.44, "DD-PBE0": 0.06, "HISS": 0.11, "HSE06, relaxed": 0.41}, {"member": "cell 5, site 72 (In3)", "r²SCAN": 0.53, "HSE06": 0.39, "DD-PBE0": 0.02, "HISS": 0.02, "HSE06, relaxed": 0.36}, {"member": "cell 6, site 152 (InGaZn2)", "r²SCAN": 0.67, "HSE06": 0.47, "DD-PBE0": 0.08, "HISS": -0.02, "HSE06, relaxed": 0.41}], "agreement": {"margin": 0.05, "all methods": {"on_each_member's_sign": {"agree": 2, "disagree": 2, "too_close_to_tell": 2}, "on_each_pair's_order": {"agree": 8, "disagree": 2, "too_close_to_tell": 5}}, "HSE06 against r²SCAN": {"on_each_member's_sign": {"agree": 5, "disagree": 0, "too_close_to_tell": 1}, "on_each_pair's_order": {"agree": 10, "disagree": 0, "too_close_to_tell": 5}, "mean_difference": -0.183, "mean_absolute_difference_as_percent_of_the_mean_size": 33.0, "mean_absolute_difference_in_changes_between_members_as_percent_of_their_mean_size": 41.3}, "DD-PBE0 against r²SCAN": {"on_each_member's_sign": {"agree": 3, "disagree": 1, "too_close_to_tell": 2}, "on_each_pair's_order": {"agree": 10, "disagree": 1, "too_close_to_tell": 4}, "mean_difference": -0.565, "mean_absolute_difference_as_percent_of_the_mean_size": 101.8, "mean_absolute_difference_in_changes_between_members_as_percent_of_their_mean_size": 46.6}, "HISS against r²SCAN": {"on_each_member's_sign": {"agree": 2, "disagree": 2, "too_close_to_tell": 2}, "on_each_pair's_order": {"agree": 8, "disagree": 2, "too_close_to_tell": 5}, "mean_difference": -0.627, "mean_absolute_difference_as_percent_of_the_mean_size": 112.9, "mean_absolute_difference_in_changes_between_members_as_percent_of_their_mean_size": 110.1}, "HSE06, relaxed against r²SCAN": {"on_each_member's_sign": {"agree": 5, "disagree": 0, "too_close_to_tell": 1}, "on_each_pair's_order": {"agree": 9, "disagree": 1, "too_close_to_tell": 5}, "mean_difference": -0.223, "mean_absolute_difference_as_percent_of_the_mean_size": 40.2, "mean_absolute_difference_in_changes_between_members_as_percent_of_their_mean_size": 48.6}}}, {"quantity": "the barrier of the lowest hop found at charge 0 (H moves among the metals), in eV", "methods_and_checks": ["Plane-wave PAW DFT, in periodic amorphous cells of about 72 metal atoms that a learned potential quenched and r²SCAN relaxed. r²SCAN found the structures, and the hybrids are single points there. DD-PBE0 has 1/ε∞ of exact exchange, and HISS is a double range-separated hybrid. \"HSE06, relaxed\" is no single point, but has each structure converged again in HSE06. At each charge DFT relaxed starting structures about the site, and for a full shell that stayed there a learned potential proposed more. The lowest form at the site was taken, which needn't be the lowest in the cell. Where hops were searched, it then settled, step by step, into any lower minimum that it reaches with its electrons kept, either over less than 0.2 eV or, if that minimum is no hop away, by a way no higher than its lowest hop. Values are for the settled form unless they say otherwise. At charge 0 only forms with both H on metals were searched, and others may lie lower. At +2, which was searched less widely, the pair is H₂, or one H on metal with a hydroxyl near it. A hop moves an O or H by over 1.5 Å to another site, or changes what an H is bonded to. It keeps any trapped electrons at every minimum and saddle on its way, and in r²SCAN has a barrier back of at least 0.15 eV. Its barrier is r²SCAN's highest saddle over the start, with no zero-point energy or correction for images. Where it has several, those within 0.1 eV of that one were tested too, and some lower ones, as where its prefactor is large. Its rate adds the waiting time over any of them that lengthens the wait by a quarter or more in some method. An untested one may still be the slowest. A rate is along that one way, and counts no time in any minimum but the start. A hop's end may fall further. A single hop may be undone, so these aren't the activation energies of diffusion. A hop is a site's lowest of its sort in r²SCAN, even where the defect would sooner ionise. A site has no value where none of that sort was converged, and may have none where its search suggests a lower one, so those that have one needn't be typical. Nor has it one in a method in which the hop is shallow, with a filled level at its start or a counted saddle over the conduction edge or within 0.3 eV of it. Against the RPA at the same structures, 36 barriers of defects with H were on average 12% lower in r²SCAN, and 7 to 8% in HSE06 and DD-PBE0, while HISS's scattered by 12%. For 24 of bare vacancies, the root mean square difference was 5% in HSE06 and DD-PBE0, 10% in r²SCAN and 14% in HISS. Converged again in cells eight times as large, in r²SCAN at the lower cutoff, 61 barriers moved by 0.10 eV (root mean square; 12% of their mean), and most where the defect rearranges the film widely. Nine more had saddles whose filled level lay over r²SCAN's conduction edge or within 0.3 eV of it, and at least four of those ionised. Even with their electrons kept at the defect, the nine fell by 25% on average (17% in HSE06 at those structures), and two by over 75%. We found no measured barrier or rate that is known to be this defect's, so these values are unchecked. Models of films' anneals and transistors' drift that were built on like calculations have missed their tests against measurements."], "members": [{"member": "cell 1, site 121 (In2Ga2)", "r²SCAN": 0.4, "HSE06": 0.48, "DD-PBE0": 0.5, "HISS": 0.66, "HSE06, relaxed": 0.48}, {"member": "cell 2, site 113 (In3)", "r²SCAN": 0.66, "HSE06": 0.58, "DD-PBE0": 0.57, "HISS": 0.51, "HSE06, relaxed": 0.57}, {"member": "cell 3, site 76 (In4)", "note": "Its defect led to a lower form of the cell.", "r²SCAN": 0.74, "HSE06": 0.95, "DD-PBE0": 1.0, "HISS": 1.33, "HSE06, relaxed": 0.98}, {"member": "cell 4, site 127 (In3Zn)", "r²SCAN": 0.32, "HSE06": 0.23, "DD-PBE0": 0.22, "HISS": 0.11, "HSE06, relaxed": 0.24}, {"member": "cell 5, site 72 (In3)", "note": "In r²SCAN it would probably ionise first.", "r²SCAN": 1.29, "HSE06": 1.33, "DD-PBE0": 1.34, "HISS": 1.37, "HSE06, relaxed": 1.33}, {"member": "cell 6, site 152 (InGaZn2)", "r²SCAN": 0.35, "HSE06": 0.39, "DD-PBE0": 0.41, "HISS": 0.48, "HSE06, relaxed": 0.4}], "agreement": {"margin": 0.05, "all methods": {"on_each_member's_sign": {"agree": 6, "disagree": 0}, "on_each_pair's_order": {"agree": 10, "disagree": 1, "too_close_to_tell": 4}}, "HSE06 against r²SCAN": {"on_each_member's_sign": {"agree": 6, "disagree": 0}, "on_each_pair's_order": {"agree": 13, "disagree": 0, "too_close_to_tell": 2}, "mean_difference": 0.0333, "mean_absolute_difference_as_percent_of_the_mean_size": 14.4, "mean_absolute_difference_in_changes_between_members_as_percent_of_their_mean_size": 31.5}, "DD-PBE0 against r²SCAN": {"on_each_member's_sign": {"agree": 6, "disagree": 0}, "on_each_pair's_order": {"agree": 13, "disagree": 0, "too_close_to_tell": 2}, "mean_difference": 0.0467, "mean_absolute_difference_as_percent_of_the_mean_size": 17.6, "mean_absolute_difference_in_changes_between_members_as_percent_of_their_mean_size": 37.9}, "HISS against r²SCAN": {"on_each_member's_sign": {"agree": 6, "disagree": 0}, "on_each_pair's_order": {"agree": 10, "disagree": 1, "too_close_to_tell": 4}, "mean_difference": 0.117, "mean_absolute_difference_as_percent_of_the_mean_size": 37.8, "mean_absolute_difference_in_changes_between_members_as_percent_of_their_mean_size": 84.1}, "HSE06, relaxed against r²SCAN": {"on_each_member's_sign": {"agree": 6, "disagree": 0}, "on_each_pair's_order": {"agree": 13, "disagree": 0, "too_close_to_tell": 2}, "mean_difference": 0.04, "mean_absolute_difference_as_percent_of_the_mean_size": 15.4, "mean_absolute_difference_in_changes_between_members_as_percent_of_their_mean_size": 34.1}}}, {"quantity": "the barrier of the lowest hop found at charge 0 (from two H on metals to H₂), in eV", "methods_and_checks": ["Plane-wave PAW DFT, in periodic amorphous cells of about 72 metal atoms that a learned potential quenched and r²SCAN relaxed. r²SCAN found the structures, and the hybrids are single points there. DD-PBE0 has 1/ε∞ of exact exchange, and HISS is a double range-separated hybrid. \"HSE06, relaxed\" is no single point, but has each structure converged again in HSE06. At each charge DFT relaxed starting structures about the site, and for a full shell that stayed there a learned potential proposed more. The lowest form at the site was taken, which needn't be the lowest in the cell. Where hops were searched, it then settled, step by step, into any lower minimum that it reaches with its electrons kept, either over less than 0.2 eV or, if that minimum is no hop away, by a way no higher than its lowest hop. Values are for the settled form unless they say otherwise. At charge 0 only forms with both H on metals were searched, and others may lie lower. At +2, which was searched less widely, the pair is H₂, or one H on metal with a hydroxyl near it. A hop moves an O or H by over 1.5 Å to another site, or changes what an H is bonded to. It keeps any trapped electrons at every minimum and saddle on its way, and in r²SCAN has a barrier back of at least 0.15 eV. Its barrier is r²SCAN's highest saddle over the start, with no zero-point energy or correction for images. Where it has several, those within 0.1 eV of that one were tested too, and some lower ones, as where its prefactor is large. Its rate adds the waiting time over any of them that lengthens the wait by a quarter or more in some method. An untested one may still be the slowest. A rate is along that one way, and counts no time in any minimum but the start. A hop's end may fall further. A single hop may be undone, so these aren't the activation energies of diffusion. A hop is a site's lowest of its sort in r²SCAN, even where the defect would sooner ionise. A site has no value where none of that sort was converged, and may have none where its search suggests a lower one, so those that have one needn't be typical. Nor has it one in a method in which the hop is shallow, with a filled level at its start or a counted saddle over the conduction edge or within 0.3 eV of it. Against the RPA at the same structures, 36 barriers of defects with H were on average 12% lower in r²SCAN, and 7 to 8% in HSE06 and DD-PBE0, while HISS's scattered by 12%. For 24 of bare vacancies, the root mean square difference was 5% in HSE06 and DD-PBE0, 10% in r²SCAN and 14% in HISS. Converged again in cells eight times as large, in r²SCAN at the lower cutoff, 61 barriers moved by 0.10 eV (root mean square; 12% of their mean), and most where the defect rearranges the film widely. Nine more had saddles whose filled level lay over r²SCAN's conduction edge or within 0.3 eV of it, and at least four of those ionised. Even with their electrons kept at the defect, the nine fell by 25% on average (17% in HSE06 at those structures), and two by over 75%. We found no measured barrier or rate that is known to be this defect's, so these values are unchecked. Models of films' anneals and transistors' drift that were built on like calculations have missed their tests against measurements."], "members": [{"member": "cell 1, site 121 (In2Ga2)", "HSE06": 1.75, "DD-PBE0": 1.79, "HISS": 2.02, "HSE06, relaxed": 1.76}, {"member": "cell 2, site 113 (In3)", "HSE06": 1.29, "DD-PBE0": 1.33, "HISS": 1.51, "HSE06, relaxed": 1.3}, {"member": "cell 5, site 72 (In3)", "note": "In r²SCAN it would probably ionise first.", "HSE06": 1.1, "DD-PBE0": 1.14, "HISS": 1.29, "HSE06, relaxed": 1.11}, {"member": "cell 6, site 152 (InGaZn2)", "HSE06": 1.71, "DD-PBE0": 1.75, "HISS": 1.98, "HSE06, relaxed": 1.71}], "agreement": {"margin": 0.05, "all methods": {"on_each_member's_sign": {"agree": 4, "disagree": 0}, "on_each_pair's_order": {"agree": 5, "disagree": 0, "too_close_to_tell": 1}}, "DD-PBE0 against HSE06": {"on_each_member's_sign": {"agree": 4, "disagree": 0}, "on_each_pair's_order": {"agree": 5, "disagree": 0, "too_close_to_tell": 1}, "mean_difference": 0.04, "mean_absolute_difference_as_percent_of_the_mean_size": 2.7, "mean_absolute_difference_in_changes_between_members_as_percent_of_their_mean_size": 0.0}, "HISS against HSE06": {"on_each_member's_sign": {"agree": 4, "disagree": 0}, "on_each_pair's_order": {"agree": 5, "disagree": 0, "too_close_to_tell": 1}, "mean_difference": 0.237, "mean_absolute_difference_as_percent_of_the_mean_size": 16.2, "mean_absolute_difference_in_changes_between_members_as_percent_of_their_mean_size": 12.2}, "HSE06, relaxed against HSE06": {"on_each_member's_sign": {"agree": 4, "disagree": 0}, "on_each_pair's_order": {"agree": 5, "disagree": 0, "too_close_to_tell": 1}, "mean_difference": 0.0075, "mean_absolute_difference_as_percent_of_the_mean_size": 0.5, "mean_absolute_difference_in_changes_between_members_as_percent_of_their_mean_size": 1.3}}}, {"quantity": "the barrier of the lowest hop found at charge 0 (from two H on metals to one H on metal and a hydroxyl), in eV", "methods_and_checks": ["Plane-wave PAW DFT, in periodic amorphous cells of about 72 metal atoms that a learned potential quenched and r²SCAN relaxed. r²SCAN found the structures, and the hybrids are single points there. DD-PBE0 has 1/ε∞ of exact exchange, and HISS is a double range-separated hybrid. \"HSE06, relaxed\" is no single point, but has each structure converged again in HSE06. At each charge DFT relaxed starting structures about the site, and for a full shell that stayed there a learned potential proposed more. The lowest form at the site was taken, which needn't be the lowest in the cell. Where hops were searched, it then settled, step by step, into any lower minimum that it reaches with its electrons kept, either over less than 0.2 eV or, if that minimum is no hop away, by a way no higher than its lowest hop. Values are for the settled form unless they say otherwise. At charge 0 only forms with both H on metals were searched, and others may lie lower. At +2, which was searched less widely, the pair is H₂, or one H on metal with a hydroxyl near it. A hop moves an O or H by over 1.5 Å to another site, or changes what an H is bonded to. It keeps any trapped electrons at every minimum and saddle on its way, and in r²SCAN has a barrier back of at least 0.15 eV. Its barrier is r²SCAN's highest saddle over the start, with no zero-point energy or correction for images. Where it has several, those within 0.1 eV of that one were tested too, and some lower ones, as where its prefactor is large. Its rate adds the waiting time over any of them that lengthens the wait by a quarter or more in some method. An untested one may still be the slowest. A rate is along that one way, and counts no time in any minimum but the start. A hop's end may fall further. A single hop may be undone, so these aren't the activation energies of diffusion. A hop is a site's lowest of its sort in r²SCAN, even where the defect would sooner ionise. A site has no value where none of that sort was converged, and may have none where its search suggests a lower one, so those that have one needn't be typical. Nor has it one in a method in which the hop is shallow, with a filled level at its start or a counted saddle over the conduction edge or within 0.3 eV of it. Against the RPA at the same structures, 36 barriers of defects with H were on average 12% lower in r²SCAN, and 7 to 8% in HSE06 and DD-PBE0, while HISS's scattered by 12%. For 24 of bare vacancies, the root mean square difference was 5% in HSE06 and DD-PBE0, 10% in r²SCAN and 14% in HISS. Converged again in cells eight times as large, in r²SCAN at the lower cutoff, 61 barriers moved by 0.10 eV (root mean square; 12% of their mean), and most where the defect rearranges the film widely. Nine more had saddles whose filled level lay over r²SCAN's conduction edge or within 0.3 eV of it, and at least four of those ionised. Even with their electrons kept at the defect, the nine fell by 25% on average (17% in HSE06 at those structures), and two by over 75%. We found no measured barrier or rate that is known to be this defect's, so these values are unchecked. Models of films' anneals and transistors' drift that were built on like calculations have missed their tests against measurements."], "members": [{"member": "cell 2, site 113 (In3)", "r²SCAN": 0.65, "HSE06": 0.61, "DD-PBE0": 0.62, "HISS": 0.72, "HSE06, relaxed": 0.62}, {"member": "cell 3, site 76 (In4)", "note": "Its defect led to a lower form of the cell.", "r²SCAN": 0.54, "HSE06": 0.6, "DD-PBE0": 0.62, "HISS": 0.78, "HSE06, relaxed": 0.61}, {"member": "cell 4, site 127 (In3Zn)", "HSE06": 1.31, "DD-PBE0": 1.33, "HISS": 1.42, "HSE06, relaxed": 1.31}, {"member": "cell 5, site 72 (In3)", "note": "In r²SCAN it would probably ionise first.", "r²SCAN": 1.44, "HSE06": 1.44, "DD-PBE0": 1.47, "HISS": 1.66, "HSE06, relaxed": 1.45}], "agreement": {"margin": 0.05, "all methods": {"on_each_member's_sign": {"agree": 4, "disagree": 0}, "on_each_pair's_order": {"agree": 5, "disagree": 1}}, "DD-PBE0 against HSE06": {"on_each_member's_sign": {"agree": 4, "disagree": 0}, "on_each_pair's_order": {"agree": 5, "disagree": 0, "too_close_to_tell": 1}, "mean_difference": 0.02, "mean_absolute_difference_as_percent_of_the_mean_size": 2.0, "mean_absolute_difference_in_changes_between_members_as_percent_of_their_mean_size": 1.9}, "HISS against HSE06": {"on_each_member's_sign": {"agree": 4, "disagree": 0}, "on_each_pair's_order": {"agree": 5, "disagree": 0, "too_close_to_tell": 1}, "mean_difference": 0.155, "mean_absolute_difference_as_percent_of_the_mean_size": 15.7, "mean_absolute_difference_in_changes_between_members_as_percent_of_their_mean_size": 12.4}, "HSE06, relaxed against HSE06": {"on_each_member's_sign": {"agree": 4, "disagree": 0}, "on_each_pair's_order": {"agree": 5, "disagree": 0, "too_close_to_tell": 1}, "mean_difference": 0.0075, "mean_absolute_difference_as_percent_of_the_mean_size": 0.8, "mean_absolute_difference_in_changes_between_members_as_percent_of_their_mean_size": 0.9}, "r²SCAN against HSE06": {"on_each_member's_sign": {"agree": 3, "disagree": 0}, "on_each_pair's_order": {"agree": 2, "disagree": 0, "too_close_to_tell": 1}, "mean_difference": -0.00667, "mean_absolute_difference_as_percent_of_the_mean_size": 3.8, "mean_absolute_difference_in_changes_between_members_as_percent_of_their_mean_size": 11.9}}}]}